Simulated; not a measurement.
{"title": "A matched pair for the selective deposition of Mo: Mo(CO)₆, with Si(nPr)Cl₃ as the inhibitor, on TiN(100) and on SiO₂", "precursor": "Mo(CO)₆ [hexacarbonylmolybdenum]", "inhibitor": "Si(nPr)Cl₃ [trichloro(propyl)silane]", "co-reactant": "H₂ [hydrogen]", "series": ["Selective deposition: each precursor, after Si(nPr)Cl₃ [trichloro(propyl)silane], on two surfaces. The first is bare TiN(100), and the second is amorphous SiO₂ with 4.1 OH per nm²", "Selective deposition: Mo(CO)₆ [hexacarbonylmolybdenum], after each inhibitor, on two surfaces. The first is bare TiN(100), and the second is amorphous SiO₂ with 4.1 OH per nm²"], "method": "Plane-wave PAW DFT, on periodic slabs. Learned potentials quenched any glass and proposed the poses and paths, and r²SCAN+rVV10 refined the lowest, so it gives the structures, bond lengths and charges. The other functionals' energies are single points on those structures, with hybrids only where the slab has a gap. A lower pose or path may exist, and only a few sorts of first reaction were searched. On a layer those were up to three sorts at what is left of the surface, and one attack on the inhibitor.", "known_errors": "Such calculations failed our test of whether they predict a measured selectivity. A kinetic rule, which we fixed beforehand, turned their energies into a call of growth on one surface, on the other, or with no selectivity. It was right for 22 of 50 published cases (44%), where always saying “no selectivity” is right for 25. Of the 25 selective cases it got 6 and had 3 backwards, and it called 9 of the other 25 selective. Where all the functionals agreed it was right for 19 of 38. On 24 further cases it got 11, as does that same guess. This tests the slabs, the energies and that rule together, and says nothing of any one energy's accuracy. The simpler comparisons of rates that are given here weren't tested themselves, and neither they nor the methods' agreement should be read as a forecast of whether or where a film grows. Each surface is one small, ideal patch, which is taken to stay as it is. A rate is that of the most reactive site that was found, however scarce, so a face with few such sites can seem as reactive as one with many. Steps, grain boundaries, dirt, later reactions, the precursor's decomposition in the gas and the growth of nuclei are left out, so a ratio of first steps' rates isn't a film's selectivity. This method's transition states missed our check against measurements: r²SCAN+rVV10 put 18 of 19, mostly of small molecules on silicon and metals, lower against the gas than experiments do, and was off by 0.38 eV on average (76% of their mean size, or 3.7 decades in a rate at 250 °C), and rev-vdW-DF2 by 0.30 eV (59%). A second check judged r²SCAN+rVV10's mean errors by pass marks that we fixed beforehand. Its measurements are mostly of small molecules, and its desorptions mostly of weakly bound ones, near 200 K. The 55 free-energy barriers to desorption from metals were 22% off, mostly too high, which passes, but is no better than guessing one value for all (rev-vdW-DF2 was 30% off, mostly too low, and misses). Without Au and Ag r²SCAN+rVV10's error is 32%, which would miss. The 31 on bare oxides and graphite were 18% off, which passes (rev-vdW-DF2 was 29% off, and misses). The 20 prefactors of desorption were 1.5 decades off, mostly too high, which only just passes, but is no better than guessing one value for all. The 16 free-energy barriers to a first reaction on metals were 26% off, mostly too low, which misses (rev-vdW-DF2 was 26% off, mostly too low, and misses). The 14 free-energy barriers to a layer's decomposition on metals were 51% off, mostly too high, which misses, and is no better than guessing one value for all (rev-vdW-DF2 was 50% off, and misses). The worst was four times too high, in a perfect layer that left its fragments no free site, and 3 more layers gave no value. The 10 chances that a precursor reacts at a collision were 4.2 decades off, too high in 8, which misses, and is no better than guessing one value for all (rev-vdW-DF2 was 4.0 decades off, too high in 8, and misses). About half of those references are our estimates from the dose that saturates a face, whereas the calculation is for its best site. The 12 chances that H₂ or CH₄ reacts at a collision with a metal were 1.6 decades off, too high in 12, which passes (rev-vdW-DF2 was 1.0 decades off, too high in 10, and passes). The 43 full layers' densities were 27% off, which misses. On metals the outcome was right for 42 of 43 molecules that react on heating, and 18 of 27 that leave whole, which misses. Another 5 of its slowest cases hadn't ended. No rate was checked for a precursor of Mo, Ru or Hf, on a native oxide, or for any precursor on a layer. The SiO₂ slab isn't in its lowest form. The values here count from the slab as it was prepared, unless they say otherwise.", "definitions": "Energies are electronic ones, in eV, with no zero-point term. A binding energy, a top and a reaction energy count from the surface and the molecule apart, and are negative where they lie lower. A reaction's top is its highest saddle, or what stands in for one, and its products may lie higher still. Its barrier is that top above the whole molecule's bound state, as it's given. No barrier was searched between that state and the gas or a path's start, so the desorption barrier is taken as the binding's size. A reaction's values are those of the site where its path was followed, and its product may lie lower at another. A table of the fastest reaction's rates takes each method's own fastest at each temperature. But on a layer each reaction's way in from the gas was followed too, and gives the top where it's the harder step. A layer's loss counts from the intact layer, with any co-reactant apart. It's that of one of the better-held molecules, so a weaker one may go sooner, and the last ones later. A method that has no value for it is given r²SCAN+rVV10's in the fates. Those and the uptakes are a freshly dosed layer's, before any co-reactant. A star marks what is bound to the surface, and ·H a molecule or ligand that has taken up a hydrogen.", "rates": {"about": "Rates are by transition-state theory, from each named method's energies on r²SCAN+rVV10's structures, with a value for each temperature. The spread is the range of the methods' logarithms. rev-vdW-DF2 and optB88-vdW are close kin, so their agreement shows little. Gases are ideal, with their translation, rigid rotation, symmetry number and spin. Calculated vibrations are r²SCAN+rVV10's harmonic ones, of the whole molecule and of the surface's light atoms that it engages. A small imaginary one counts as real, and any under 50 cm⁻¹ is raised to that. Estimated vibrations come from a rule of ours, which turns a gas's rigid motions into soft vibrations and is fitted to calculated ones, so their prefactors are only typical ones. On 919 calculated states, most of them outside that fit, it misses the free energy's thermal part by 12% on average (about 13-fold in a rate at 280 °C), and by far more with bulky ligands, so it's shifted to match a like calculated state where there is one. For a bulky precursor that is bonded or reacting on an insulator's layer, that shift instead comes from fits of ours to how tightly its structure is held, made on about 4,000 calculated states. With each face left out in turn, they miss those states' thermal part by 5% on average (about threefold in a rate at 250 °C). They're less sure in the most crowded states, and at a top that is no saddle. On a conductor's layer the same fits are used, and are less sure, since they were made on insulators. They're corrected there by half of their mean miss on the clean face, for that precursor or else for others. Every site is taken to cover 0.2 nm², to match the calculated one, to ignore its neighbours and to trap each molecule that strikes it while it's empty. Desorption follows from that by detailed balance. “At once” marks a constant over kT/h, about 10¹³ s⁻¹, where this theory fails and no spread is given. A reaction's rate is how fast an unreacted site is converted for good, if that were its only reaction. A product can fall back until its by-product leaves, or until a further step uses it up, which is assumed to take a second. Only the time that a site spends unreacted is counted, so a rate can exceed that step's. A layer's group that leaves as a molecule counts as lost only once it's in the gas. The rate includes the wait for a molecule, so it can't exceed the collisions, and methods that all reach that limit may still differ on the barrier. Tunnelling, other conformers and a weakly bound molecule's free gliding are left out, so the spread isn't the whole error. These are single steps on an ideal face, and not rates of growth.", "celsius": [150, 250, 350], "pressures_Pa": {"precursor": 10, "inhibitor": 100, "co-reactant": 100}}, "surfaces": {"TiN(100)": {"is": "bare TiN(100)", "work_function_eV": {"r²SCAN+rVV10": 2.79}}, "SiO₂": {"is": "amorphous SiO₂ with 4.1 OH per nm²", "note": "This is one patch of 1.5 nm² of one glass, whose sites differ from each other and from other patches'. It has strained small rings, and hollows about 5 Å deep.", "slab's_band_edges_from_the_vacuum_eV": {"r²SCAN+rVV10": {"highest_filled": -8.15, "lowest_empty": -1.93}, "HSE06-D3(BJ)": {"highest_filled": -9.09, "lowest_empty": -1.75}}}}, "precursor_on_the_clean_surfaces": {"TiN(100)": {"cell": "1.16 nm², 104 atoms before the gas, 3×3 k-points and 540 eV", "whole_molecule": {"held_by": "2 bonds between its C and the face's Ti and 4 bonds between its O and the face's Ti", "shortest_distances_Å": {"its C to the face's Ti": 2.12, "its O to the face's Ti": 2.11}, "its_most_stretched_bond": "Mo–C, by 9%", "bader_charge_of_the_bound_molecule_e": -1.31, "binding_energy_eV": {"r²SCAN+rVV10": -1.66, "rev-vdW-DF2": -1.1, "optB88-vdW": -1.33, "spread": "0.56 eV (34%)"}, "vibrations": "calculated", "desorption": {"log10_prefactor_per_second_at_250_C": 19.5, "log10_rate_constant_per_second": {"r²SCAN+rVV10": [0.3, 4.0, 6.5], "rev-vdW-DF2": [7.0, 9.4, 11.0], "optB88-vdW": [4.2, 7.2, 9.1], "spread": [6.7, 5.4, 4.5]}}}, "fastest_reaction_by_r²SCAN+rVV10_at_250_C": {"equation": "Mo(CO)₆ → Mo(CO)₅* + CO* (one of its paths)", "doubts": ["Some of these results are doubtful; see the notes after them."], "sort": "scission of its Mo–CO bond", "lengths_at_its_top_Å": {"Mo–C, parting": 2.5}, "bader_charge_of_the_gas's_atoms_at_its_end_e": -1.59, "barrier_eV": {"r²SCAN+rVV10": 0.57, "rev-vdW-DF2": 0.53, "optB88-vdW": 0.51, "spread": "0.06 eV (11%)"}, "top_eV": {"r²SCAN+rVV10": -1.09, "rev-vdW-DF2": -0.57, "optB88-vdW": -0.82, "spread": "0.52 eV (48%)"}, "reaction_energy_eV": {"r²SCAN+rVV10": -2.49, "rev-vdW-DF2": -1.81, "optB88-vdW": -2.11, "spread": "0.68 eV (27%)"}, "vibrations": "calculated", "log10_prefactor_per_second_at_250_C": 13.7, "notes_on_the_results": {"doubts": ["Its saddle is DFT's version of a proposed path's top, and wasn't joined to the reactants and the product, so a higher one may lie on the way.", "Its reaction energy is that of a lower form of the product, to which no way was calculated."]}}, "log10_rate_of_the_fastest_reaction_per_site_per_second": {"r²SCAN+rVV10": [4.2, 4.2, 3.8], "rev-vdW-DF2": [4.1, 1.4, -1.3], "optB88-vdW": [4.2, 3.9, 1.1], "spread": [0.1, 2.8, 5.1]}, "other_reactions": [{"equation": "Mo(CO)₆ → MoC₆O₆*, with new covalent bonds", "no_result": "DFT followed it, but its top, its product or its rate was unsound, so its values are left out. As calculated it wasn't clearly faster than those that are given, though it might be."}, {"equation": "Mo(CO)₆ → Mo(CO)₅* + CO* (one of its paths)", "doubts": ["Some of these results are doubtful; see the notes after them."], "r²SCAN+rVV10": {"top_eV": -0.45, "reaction_energy_eV": -2.49}, "notes_on_the_results": {"doubts": ["Its saddle is very loose, or another motion's.", "Its reaction energy is that of a lower form of the product, to which no way was calculated."]}}]}, "SiO₂": {"cell": "1.45 nm², 101 atoms before the gas, 1×1 k-points and 540 eV", "whole_molecule": {"held_by": "2 hydrogen bonds between its O and the face's H", "shortest_distances_Å": {"its O to the face's H": 1.9}, "bader_charge_of_the_bound_molecule_e": 0.0, "binding_energy_eV": {"r²SCAN+rVV10": -0.76, "rev-vdW-DF2": -0.64, "optB88-vdW": -0.95, "HSE06-D3(BJ)": -0.89, "ωB97M-V": -0.78, "spread": "0.31 eV (41%)"}, "vibrations": "calculated", "desorption": {"log10_prefactor_per_second_at_250_C": 17.6, "log10_rate_constant_per_second": {"r²SCAN+rVV10": [9.9, 11.4, 12.3], "rev-vdW-DF2": [11.3, 12.5, "at once"], "optB88-vdW": [7.5, 9.5, 10.8], "HSE06-D3(BJ)": [8.3, 10.1, 11.3], "ωB97M-V": [9.6, 11.1, 12.2], "spread": [3.8, 3.0, null]}}}, "fastest_reaction_by_r²SCAN+rVV10_at_250_C": {"equation": "Mo(CO)₆ → Mo(CO)₅* + CO", "sort": "loss of its CO to the gas", "lengths_at_its_top_Å": {"Mo–C, parting": 3.02, "Mo–O, forming": 2.88}, "barrier_eV": {"r²SCAN+rVV10": 1.13, "rev-vdW-DF2": 1.16, "optB88-vdW": 1.09, "HSE06-D3(BJ)": 1.14, "ωB97M-V": 0.99, "spread": "0.17 eV (15%)"}, "top_eV": {"r²SCAN+rVV10": 0.37, "rev-vdW-DF2": 0.52, "optB88-vdW": 0.14, "HSE06-D3(BJ)": 0.25, "ωB97M-V": 0.22, "spread": "0.38 eV (103%)"}, "reaction_energy_with_the_by_product_in_the_gas_eV": {"r²SCAN+rVV10": 0.25, "rev-vdW-DF2": 0.41, "optB88-vdW": 0.06, "HSE06-D3(BJ)": 0.16, "ωB97M-V": 0.05, "spread": "0.36 eV (144%)"}, "desorption_barrier_of_the_by_product_eV": {"r²SCAN+rVV10": 0.11, "rev-vdW-DF2": 0.09, "optB88-vdW": 0.14, "HSE06-D3(BJ)": 0.12, "ωB97M-V": 0.11, "spread": "0.05 eV (45%)"}, "vibrations": "calculated", "log10_prefactor_per_second_at_250_C": 13.3}, "log10_rate_of_the_fastest_reaction_per_site_per_second": {"r²SCAN+rVV10": [-5.7, -4.7, -4.0], "rev-vdW-DF2": [-7.4, -6.1, -5.2], "optB88-vdW": [-2.9, -2.5, -2.1], "HSE06-D3(BJ)": [-4.2, -3.5, -3.0], "ωB97M-V": [-3.8, -3.2, -2.7], "spread": [4.5, 3.6, 3.1]}}}, "inhibitor_on_the_clean_surfaces": {"TiN(100)": {"cell": "1.16 nm², 104 atoms before the gas, 3×3 k-points and 510 eV", "whole_molecule": {"held_by": "1 bond between its Si and the face's N and 3 bonds between its Cl and the face's Ti", "shortest_distances_Å": {"its Si to the face's N": 1.72, "its Cl to the face's Ti": 2.5}, "its_most_stretched_bond": "Si–Cl, by 17%", "bader_charge_of_the_bound_molecule_e": -0.04, "binding_energy_eV": {"r²SCAN+rVV10": -1.91, "rev-vdW-DF2": -1.63, "optB88-vdW": -1.82, "spread": "0.28 eV (15%)"}, "vibrations": "calculated", "desorption": {"log10_prefactor_per_second_at_250_C": 18.7, "log10_rate_constant_per_second": {"r²SCAN+rVV10": [-2.8, 1.3, 4.1], "rev-vdW-DF2": [0.6, 4.1, 6.4], "optB88-vdW": [-1.7, 2.2, 4.9], "spread": [3.4, 2.8, 2.3]}}}, "fastest_reaction_by_r²SCAN+rVV10_at_250_C": {"equation": "Si(nPr)Cl₃ → Si(nPr)Cl₂* + Cl*", "doubts": ["Some of these results are doubtful; see the notes after them."], "sort": "scission of its Si–Cl bond", "lengths_at_its_top_Å": {"Si–Cl, parting": 3.44}, "bader_charge_of_the_gas's_atoms_at_its_end_e": -0.01, "barrier_eV": {"r²SCAN+rVV10": 0.16, "rev-vdW-DF2": 0.18, "optB88-vdW": 0.15, "spread": "0.03 eV (19%)"}, "top_eV": {"r²SCAN+rVV10": -1.75, "rev-vdW-DF2": -1.45, "optB88-vdW": -1.67, "spread": "0.30 eV (17%)"}, "reaction_energy_eV": {"r²SCAN+rVV10": -2.1, "rev-vdW-DF2": -1.76, "optB88-vdW": -1.99, "spread": "0.34 eV (16%)"}, "vibrations": "calculated", "log10_prefactor_per_second_at_250_C": 13.0, "notes_on_the_results": {"doubts": ["By r²SCAN+rVV10 at 250 °C its product mostly falls back, so its rate rests on the assumed further step, and would be higher if that is quicker."]}}, "log10_rate_of_the_fastest_reaction_per_site_per_second": {"r²SCAN+rVV10": [3.0, 2.5, 3.1], "rev-vdW-DF2": [2.2, 2.2, 2.9], "optB88-vdW": [2.8, 2.3, 3.8], "spread": [0.8, 0.3, 0.9]}, "other_reactions": [{"equation": "Si(nPr)Cl₃ → SiC₃H₇Cl₂* + Cl*", "r²SCAN+rVV10": {"top_eV": -0.55, "reaction_energy_eV": -2.6}}]}, "SiO₂": {"cell": "1.45 nm², 101 atoms before the gas, 1×1 k-points and 540 eV", "whole_molecule": {"held_by": "2 hydrogen bonds between its Cl and the face's H", "shortest_distances_Å": {"its Cl to the face's H": 2.34}, "bader_charge_of_the_bound_molecule_e": 0.04, "binding_energy_eV": {"r²SCAN+rVV10": -0.82, "rev-vdW-DF2": -0.78, "optB88-vdW": -1.09, "HSE06-D3(BJ)": -0.99, "ωB97M-V": -0.88, "spread": "0.31 eV (38%)"}, "vibrations": "calculated", "desorption": {"log10_prefactor_per_second_at_250_C": 17.7, "log10_rate_constant_per_second": {"r²SCAN+rVV10": [9.2, 10.8, 11.9], "rev-vdW-DF2": [9.7, 11.2, 12.2], "optB88-vdW": [6.0, 8.2, 9.7], "HSE06-D3(BJ)": [7.2, 9.3, 10.6], "ωB97M-V": [8.5, 10.3, 11.4], "spread": [3.7, 3.0, 2.5]}}}, "fastest_reaction_by_r²SCAN+rVV10_at_250_C": {"equation": "O–H* + Si(nPr)Cl₃ → O–Si(nPr)Cl₂* + HCl", "sort": "exchange of its Cl with the face's O–H", "lengths_at_its_top_Å": {"O–H, parting": 0.97, "Si–Cl, parting": 2.23, "H–Cl, forming": 2.19, "Si–O, forming": 1.95}, "barrier_eV": {"r²SCAN+rVV10": 1.28, "rev-vdW-DF2": 1.29, "optB88-vdW": 1.46, "HSE06-D3(BJ)": 1.38, "ωB97M-V": 1.34, "spread": "0.18 eV (14%)"}, "top_eV": {"r²SCAN+rVV10": 0.46, "rev-vdW-DF2": 0.51, "optB88-vdW": 0.36, "HSE06-D3(BJ)": 0.39, "ωB97M-V": 0.45, "spread": "0.15 eV (33%)"}, "reaction_energy_with_the_by_product_in_the_gas_eV": {"r²SCAN+rVV10": -0.51, "rev-vdW-DF2": -0.44, "optB88-vdW": -0.62, "HSE06-D3(BJ)": -0.58, "ωB97M-V": -0.56, "spread": "0.18 eV (35%)"}, "the_same_with_the_product_settled_to_a_lower_form_which_the_rates_do_not_use_eV": {"r²SCAN+rVV10": -0.67, "rev-vdW-DF2": -0.6, "optB88-vdW": -0.78, "HSE06-D3(BJ)": -0.76, "ωB97M-V": -0.71, "spread": "0.18 eV (27%)"}, "desorption_barrier_of_the_by_product_eV": {"r²SCAN+rVV10": 0.48, "rev-vdW-DF2": 0.46, "optB88-vdW": 0.54, "HSE06-D3(BJ)": 0.49, "ωB97M-V": 0.43, "spread": "0.11 eV (23%)"}, "vibrations": "calculated", "log10_prefactor_per_second_at_250_C": 11.4}, "log10_rate_of_the_fastest_reaction_per_site_per_second": {"r²SCAN+rVV10": [-7.7, -6.5, -5.6], "rev-vdW-DF2": [-8.3, -7.0, -6.0], "optB88-vdW": [-6.6, -5.6, -4.9], "HSE06-D3(BJ)": [-6.9, -5.8, -5.1], "ωB97M-V": [-7.6, -6.4, -5.6], "spread": [1.7, 1.4, 1.1]}}}, "inhibitor_layers": {"TiN(100)": {"form": "a layer of SiC₃H₇Cl₂ and Cl from Si(nPr)Cl₃, held by Si–Ti and Cl–Ti bonds (Si(nPr)Cl₃ → SiC₃H₇Cl₂* + Cl*)", "doubts": ["Some of these results are doubtful; see the notes after them."], "molecules_in_the_cell": 3, "molecules_per_nm2": 1.7, "height_Å": 5.8, "bonds_to_the_face_of_its_largest_fragment": {"Si–Ti": {"for_each_molecule": 1.0, "mean_Å": 2.62}, "Cl–Ti": {"for_each_molecule": 2.0, "mean_Å": 2.66}}, "share_of_the_face_hidden_from_above": 0.79, "widest_opening_from_above_Å": 3.3, "widest_opening_with_one_missing_Å": 5.7, "energy_of_adding_the_first_eV": {"r²SCAN+rVV10": -2.56, "rev-vdW-DF2": -2.19, "optB88-vdW": -2.46, "spread": "0.37 eV (14%)"}, "loss_by_H₂": {"equation": "C₃H₇Cl₂Si* + H₂ → C₃H₈Cl₂Si + H*", "doubts": ["Some of these results are doubtful; see the notes after them."], "top_eV": {"r²SCAN+rVV10": 0.98, "rev-vdW-DF2": 1.05, "optB88-vdW": 1.08, "spread": "0.10 eV (10%)"}, "note": "In r²SCAN+rVV10 its top is crossed far faster than this, and the rate is set by the escape of what leaves.", "reaction_energy_with_the_by_product_adsorbed_eV": {"r²SCAN+rVV10": 0.46, "rev-vdW-DF2": 0.63, "optB88-vdW": 0.58, "spread": "0.17 eV (37%)"}, "reaction_energy_with_the_by_product_in_the_gas_eV": {"r²SCAN+rVV10": 1.97, "rev-vdW-DF2": 1.98, "optB88-vdW": 2.15, "spread": "0.18 eV (9%)"}, "vibrations": "calculated", "log10_rate_per_molecule_per_second": {"r²SCAN+rVV10": [-14.2, -9.8, -6.9], "rev-vdW-DF2": [-14.3, -9.9, -6.9], "optB88-vdW": [-16.2, -11.5, -8.3], "spread": [2.0, 1.7, 1.4]}, "notes_on_the_results": {"doubts": ["The layer is crowded, in that its weakest molecule gains 0.3 eV less than a lone one in r²SCAN+rVV10. Any one molecule's loss can relieve that, so a fast loss may only thin the layer."]}}, "notes_on_the_results": {"doubts": ["The program warned of the cell with 1 molecule (density in vacuum).", "The program warned of the cell with 2 molecules (density in vacuum).", "The program warned of the cell with 3 molecules (density in vacuum).", "The program warned of the cell with 4 molecules (density in vacuum).", "The program warned of the layer with a hole (density in vacuum)."]}}, "SiO₂": {"form": "a layer of SiC₃H₇Cl₂ from Si(nPr)Cl₃, held by Si–O bonds, in place of some of the face's H (Si(nPr)Cl₃ + H* → SiC₃H₇Cl₂* + HCl)", "molecules_in_the_cell": 4, "molecules_per_nm2": 2.8, "height_Å": 4.1, "bonds_to_the_face": {"Si–O": {"for_each_molecule": 1.0, "mean_Å": 1.63}}, "share_of_the_face_hidden_from_above": 0.9, "widest_opening_from_above_Å": 2.2, "widest_opening_with_one_missing_Å": 4.4, "face's_protons_left_in_the_cell": {"O–H": 2}, "energy_of_adding_the_first_eV": {"r²SCAN+rVV10": -0.7, "rev-vdW-DF2": -0.65, "optB88-vdW": -0.85, "HSE06-D3(BJ)": -0.8, "ωB97M-V": -0.76, "spread": "0.20 eV (29%)"}, "notes_on_the_results": {"doubts": ["By r²SCAN+rVV10 this form wouldn't be taken up in 100 s at 100 Pa and then stay for a second, between 100 and 300 °C, so the layer may not form."]}}}, "precursor_on_a_full_layer": {"TiN(100)": {"note": "These take the layer as given, though r²SCAN+rVV10 doesn't show it to stay at 150 °C.", "cell": "1.78 nm², with 202 atoms in the slab and its layer, 2×2 k-points and a cutoff of 540 eV", "whole_molecule": {"held_by": "bonding of its O to the face's Ti", "shortest_distances_Å": {"its O to the face's Ti": 2.34}, "height_of_its_Mo_above_the_undisturbed_layer's_highest_heavy_atom_Å": 0.1, "bader_charge_of_the_bound_molecule_e": -0.09, "binding_energy_eV": {"r²SCAN+rVV10": -1.11, "rev-vdW-DF2": -0.83, "optB88-vdW": -1.14, "spread": "0.31 eV (28%)"}, "vibrations": "estimated", "desorption": {"log10_prefactor_per_second_at_250_C": 17.6, "log10_rate_constant_per_second": {"r²SCAN+rVV10": [5.4, 7.7, 9.3], "rev-vdW-DF2": [8.7, 10.4, 11.6], "optB88-vdW": [5.0, 7.4, 9.0], "spread": [3.7, 3.0, 2.6]}}}, "reactions": "No attack on the inhibitor was searched, since none of the usual sorts suits it and this precursor. The clean face's reaction Mo(CO)₆ → MoC₆O₆*, with new covalent bonds wasn't searched here. The products of scission of its Mo–CO bond didn't keep their bonds as DFT relaxed them."}, "SiO₂": "It wasn't calculated, since this layer isn't shown to stay at any of these temperatures, by any of the methods."}, "precursor_on_a_layer_with_one_molecule_missing": {"TiN(100)": {"note": "These take the layer as given, though r²SCAN+rVV10 doesn't show it to stay at 150 °C.", "cell": "1.78 nm², with 188 atoms in the slab and its layer, 2×2 k-points and a cutoff of 540 eV", "not_searched": ["No attack on the inhibitor was searched, since none of the usual sorts suits it and this precursor.", "The clean face's reaction Mo(CO)₆ → MoC₆O₆*, with new covalent bonds wasn't searched here."], "whole_molecule": {"held_by": "bonding of its O to the face's Ti", "shortest_distances_Å": {"its O to the face's Ti": 2.38}, "height_of_its_Mo_above_the_undisturbed_layer's_highest_heavy_atom_Å": -1.5, "bader_charge_of_the_bound_molecule_e": -0.13, "binding_energy_eV": {"r²SCAN+rVV10": -1.31, "rev-vdW-DF2": -1.0, "optB88-vdW": -1.34, "spread": "0.34 eV (26%)"}, "vibrations": "estimated", "desorption": {"log10_prefactor_per_second_at_250_C": 17.6, "log10_rate_constant_per_second": {"r²SCAN+rVV10": [3.0, 5.8, 7.7], "rev-vdW-DF2": [6.6, 8.7, 10.1], "optB88-vdW": [2.5, 5.4, 7.4], "spread": [4.1, 3.3, 2.7]}}}, "fastest_reaction_by_r²SCAN+rVV10_at_250_C": {"equation": "Mo(CO)₆ → Mo(CO)₅* + CO*", "doubts": ["Some of these results are doubtful; see the notes after them."], "sort": "scission of its Mo–CO bond", "lengths_at_its_top_Å": {"Mo–C, parting": 2.71}, "barrier_eV": {"r²SCAN+rVV10": 0.81, "rev-vdW-DF2": 0.89, "optB88-vdW": 0.9, "spread": "0.09 eV (11%)"}, "top_eV": {"r²SCAN+rVV10": -0.49, "rev-vdW-DF2": -0.11, "optB88-vdW": -0.45, "spread": "0.38 eV (78%)"}, "reaction_energy_eV": {"r²SCAN+rVV10": -0.74, "rev-vdW-DF2": -0.37, "optB88-vdW": -0.72, "spread": "0.37 eV (50%)"}, "vibrations": "estimated", "log10_prefactor_per_second_at_250_C": 12.3, "notes_on_the_results": {"doubts": ["By r²SCAN+rVV10 at 250 °C its product mostly falls back, so its rate rests on the assumed further step, and would be higher if that is quicker, as when its parts move apart on the metal or one of them desorbs."]}}}, "SiO₂": "It wasn't calculated, since this layer isn't shown to stay at any of these temperatures, by any of the methods."}, "comparison": {"about": "These are calculated steps on ideal slabs, and no forecast of whether or where a film grows, even where the methods agree. A rule that we built on such steps called 22 of 50 published cases of selective deposition rightly (44%), where always saying “no selectivity” gets 25. What follows comes from the same states as the rates above. The precursor's uptake is how often an empty site gains it for at least a second. Where the bound molecule stays that long, every collision is assumed to count, less any that a calculated saddle before that state turns back. Otherwise it's the collisions times the chance of its likeliest reaction that leaves its central atom there. It has a range where a product can fall back or carry that atom off, or where the whole molecule, if it ignored its neighbours, would fill most sites but leaves within a second, as the further step that uses that state up takes a second or no time. Where r²SCAN+rVV10 has a by-product leave within that second, its calculated exit is the further step, and gives no range. By our own criterion the inhibitor stays where a lone molecule takes the layer's form within 100 s at 100 Pa, and then can't return to the gas within a second. A form that loses an H to a metal, or an acidic one to a bare metallic nitride's N or a metal's adsorbed O (whose hop to the metal is assumed), stays instead unless it's over 0.2 eV uphill in free energy, with that H adsorbed or gone as H₂ at 0.1 Pa, and always where we lack the H's energy. The layer is then taken to be complete, unless heat removes one of its molecules, or takes one over the top of a scission on a metal (other than a β hydrogen's), within a second, which may only thin it, and the precursor then has no rate. Nor has it where a form that wouldn't last crosses such a top, or loses one of two fragments other than H, sooner than it returns to the gas. Otherwise, where no form stays the surface is taken to be clean, though a few molecules may still break there, and where only another form does, whose layer wasn't calculated, the precursor has no rate. A layer is full by our own cut-off on what a further molecule gains, and a missing molecule's site is as it was before the inhibitor came. Further bonds, cross-links and reactions of a molecule's leftover ligands are left out, and only a few sorts of loss were searched. A form that has given off a by-product is assumed not to return, though on a hydroxylated oxide it might, by taking a neighbouring OH's proton.", "the_inhibitor's_fate": {"TiN(100)": {"note": "These leave out its decomposition, which has no calculated rate.", "r²SCAN+rVV10": ["stays in another form", "stays unless it decomposes", "stays unless it decomposes"], "rev-vdW-DF2": ["stays unless it decomposes", "stays unless it decomposes", "stays unless it decomposes"], "optB88-vdW": ["stays unless it decomposes", "stays unless it decomposes", "stays unless it decomposes"]}, "SiO₂": {"r²SCAN+rVV10": ["reacts too slowly to stay", "reacts too slowly to stay", "reacts too slowly to stay"], "rev-vdW-DF2": ["reacts too slowly to stay", "reacts too slowly to stay", "reacts too slowly to stay"], "optB88-vdW": ["reacts too slowly to stay", "reacts too slowly to stay", "reacts too slowly to stay"], "HSE06-D3(BJ)": ["reacts too slowly to stay", "reacts too slowly to stay", "reacts too slowly to stay"], "ωB97M-V": ["reacts too slowly to stay", "reacts too slowly to stay", "reacts too slowly to stay"]}}, "log10_of_the_precursor's_uptake_on_TiN(100)_over_that_on_SiO₂": {"without the inhibitor": {"r²SCAN+rVV10": [9.9, 8.8, 7.8], "rev-vdW-DF2": [11.5, "7.5 to 9.5", "3.9 to 7.8"], "optB88-vdW": [7.1, 6.4, "3.2 to 6.1"], "spread": [4.4, 3.1, 4.6]}}, "at_250_C": {"the inhibitor": "By r²SCAN+rVV10, on TiN(100) the inhibitor stays unless it decomposes, and on SiO₂ it reacts too slowly to stay. On TiN(100) one more molecule would still lower the free energy, by about 0.1 eV, so a real layer may be denser, and may block better. On TiN(100) each of its molecules keeps a reactive group on its Si, whose further reactions are left out. On TiN(100) no rate is given for the layer's loss by heat.", "without the inhibitor": "By r²SCAN+rVV10, on TiN(100) the precursor is taken up by reacting (Mo(CO)₆ → Mo(CO)₅* + CO* (one of its paths)), at about 10^4 s⁻¹. On TiN(100) part of that reaction's way has no calculated top, so the rate may be too high. On SiO₂ the precursor is taken up by reacting (Mo(CO)₆ → Mo(CO)₅* + CO), at about 10^-5 s⁻¹. Its calculated uptake is at least tenfold faster on TiN(100) by all 3 methods."}}, "run_times": {"about": "Measured hours of all the calculations that this pair draws on, most of which other records share. A card is a GPU.", "programs": ["dft", "dft", "PET-MAD-S 1.6.0", "simple-dftd3 1.7"], "r²SCAN+rVV10": {"core_hours": 1962.86}, "rev-vdW-DF2": {"core_hours": 134.0}, "optB88-vdW": {"core_hours": 145.07}, "HSE06-D3(BJ)": {"core_hours": 0.32, "card_hours": 0.08}, "ωB97M-V": {"core_hours": 1.18, "card_hours": 0.16}, "searches, and other runs": {"core_hours": 393.02, "card_hours": 0.2}}}